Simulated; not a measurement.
{"formula": "CrCo3Ni", "space_group": "P-1", "property": "orbital make-up of the electronic states", "method": {"name": "r²SCAN, with Löwdin's projections of the states", "program": "our DFT code", "known_error": "In our tests on 61 crystals, our DFT code and VASP agreed within 0.05 eV on a centre and 1 point on a share nine times in ten, but another choice of orbitals often changes a share by 10 to 60% of itself, and typically moves a centre by 0.1 eV, or by 0.3 for an early metal's d and 0.7 for a metal's p."}, "notes": ["Our DFT code projects the states on free atoms' orbitals, made orthogonal by Löwdin's method, and our own script averages over energy, so counts and shares are approximate.", "A shell's centre is the mean energy of the middle 80% of its filled states, over all its element's atoms, and its marks are the means around their 10% and 90% points. Its count includes its share of the bonds, so a formally empty shell has one too.", "Energies are from the Fermi level, and states are counted down to −12 eV, or −17 for Cr 3d. A shell may have gaps between its marks, so its centre is a mean and needn't be a level. Weight in a distant band can pull a mark far out, and the centre too.", "Densities of states are of both spins, and are converged to about 5%, except beside narrow peaks and in dips. Those at the Fermi level are averaged over about 0.1 eV, so beside a steep edge they take in its tail.", "The rest of the states lies in shells that aren't named, such as most elements' outer s, or in no orbital, as between the atoms. Most metals' empty p shells aren't projected on, so their neighbours' counts and shares take in part of that weight.", "The remaining notes are on the crystal's structure and ground state.", "r²SCAN puts the magnetic metals Cr, Fe and Co too low in energy beside many of their compounds, so one that has been made can seem unstable, most of all where that element is among its competing phases.", "r²SCAN can give a metal moments that are too large, or that the real one lacks, and can choose the wrong order."], "values": {"filled_shells": {"Cr 3d": {"electrons_per_atom": 5.1, "centre_eV": -2.81, "lower_mark_eV": -4.9, "upper_mark_eV": -0.6}, "Co 3d": {"electrons_per_atom": 7.8, "centre_eV": -2.77, "lower_mark_eV": -4.7, "upper_mark_eV": -0.9}, "Ni 3d": {"electrons_per_atom": 8.8, "centre_eV": -2.41, "lower_mark_eV": -4.4, "upper_mark_eV": -0.9}}, "states_at_the_fermi_level_per_eV_per_atom": 0.84, "mean_states_per_eV_per_atom_in_ranges_from_the_fermi_level": {"−1.5 to 0 eV": 1.24, "−0.3 to 0 eV": 0.92, "0 to 0.3 eV": 0.86, "0 to 1.5 eV": 1.17}, "shares_at_the_fermi_level_percent": {"Co 3d": 56, "Cr 3d": 19, "Ni 3d": 16, "the rest": 10}, "states_at_the_fermi_level_per_eV_per_atom_of_its_element": {"Cr 3d": 0.79, "Co 3d": 0.78, "Ni 3d": 0.65}}, "structure": {"cell": {"a": 4.333, "b": 4.742, "c": 6.491, "alpha": 109.45, "beta": 89.96, "gamma": 117.03}, "sites": [["Cr", "2i", 0.141, 0.1045, 0.3428], ["Co", "2i", 0.0722, 0.3113, 0.054], ["Co", "2i", 0.2689, 0.7014, 0.4522], ["Co", "2i", 0.3283, 0.5007, 0.7554], ["Ni", "2i", 0.4629, 0.1007, 0.8535]], "relaxed_in": "r²SCAN", "starting_structure": "a calculated one from the Alexandria database"}, "ground_state": {"method": "r²SCAN", "program": "our DFT code", "energy_above_hull_meV_per_atom": 168, "magnetic_order": "ferrimagnetic"}, "notes_on_the_results": {"notes": ["Within 1.5 eV of the Fermi level the density of states, per eV and atom and averaged over about 0.1 eV, is highest (2.19) at the lower end of that range. Within 1.5 eV of the Fermi level it is lowest (0.57) at the upper end of that range."]}, "run_times": {"this_property": ["Our DFT code, r²SCAN single point with density of states (10 atoms, 486 k-points, 3,179-point k-mesh for the density of states, spin-polarised): 6.7 min on 16 vCPUs (Intel Xeon)."]}}